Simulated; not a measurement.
{"formula": "Rb2LaCeTe4", "space_group": "P2/m", "property": "magnetic ground state among collinear orders", "method": {"name": "r²SCAN+rVV10", "program": "dft", "known_error": "On compounds of Ce, Yb and the actinides in our tests, it told rightly whether a magnet has a net moment or is an antiferromagnet in 29 of 41, and gave moments to 30 of 43 that have no magnetic order. Its competing phases and elements may have used any of our builds. Put on one zero, their energies agreed within 0.13 meV per atom in nine of ten, but about one magnetic run in fifty ended in another state."}, "notes": ["The moments are spins alone, and a site's is that within a sphere whose radius is about 0.4 of its atom's shortest bond.", "The values with spin–orbit coupling rest on a further run, with no atom moved and the spins started along c. All the others leave it out. A small change in Ce's spin doesn't show that the coupling matters little.", "r²SCAN leaves the 4f electron of trivalent Ce at the Fermi level, which can make an insulator a metal. A partly filled 4f shell has several states in r²SCAN, and a calculation can end in one that is up to 0.1 eV per atom above the lowest.", "The moment on Ce is the spin alone, without the orbital moment, which opposes the spin and is usually larger."], "caution": "Some of these results are doubtful; see the notes after them.", "values": {"magnetic_order": "antiferromagnetic", "kind_of_order_is_decided_in_this_method": true, "net_moment_μB_per_formula_unit": 0.0, "site_moments_μB": {"Ce": [1.05, -1.05]}, "with_spin_orbit": {"sizes_of_spin_moments_μB": {"Ce": 1.04}}, "without_it_on_the_same_k_points": {"sizes_of_spin_moments_μB": {"Ce": 1.05}}, "list_of_orders": [{"order": "the ground state's order (spins opposed in all of the Ce–Ce pairs at 4.69 Å, none at 8.13 Å and none at 8.84 Å)", "energy_meV_per_magnetic_atom": -0.7}, {"order": "spins opposed in all of the Ce–Ce pairs at 4.69 Å, none at 8.13 Å and all at 8.84 Å", "energy_meV_per_magnetic_atom": -0.7}, {"order": "spins opposed in all of the Ce–Ce pairs at 4.69 Å, all at 8.13 Å and none at 8.84 Å", "energy_meV_per_magnetic_atom": -0.6}, {"order": "spins opposed in all of the Ce–Ce pairs at 4.69 Å, all at 8.13 Å and all at 8.84 Å", "energy_meV_per_magnetic_atom": -0.5}, {"order": "parallel spins", "energy_meV_per_magnetic_atom": 0}]}, "structure": {"cell": {"a": 8.127, "b": 4.692, "c": 8.837, "beta": 107.84}, "sites": [["Rb", "1a", 0, 0, 0], ["Rb", "1e", 0.5, 0.5, 0], ["La", "1f", 0, 0.5, 0.5], ["Ce", "1g", 0.5, 0, 0.5], ["Te", "2m", 0.2386, 0, 0.7096], ["Te", "2n", 0.2659, 0.5, 0.2915]], "relaxed_in": "r²SCAN+rVV10", "starting_structure": "a calculated one from the Alexandria database"}, "ground_state": {"method": "r²SCAN+rVV10", "program": "dft", "energy_above_hull_meV_per_atom": 0}, "notes_on_the_results": {"notes": ["By their coarse meshes of k-points, the list's energies can be several meV off.", "The lowest orders that were compared lie within 1 meV per magnetic atom of each other, so in this method the crystal would order only below about 10 K, if at all, unless other pairs of spins couple more strongly.", "Spins are opposed in all of the Ce–Ce pairs at 4.69 Å. The spins form alternating (010) layers, 4.7 Å apart.", "This is the lowest state found from nine collinear starts. The list's distances and energies, per Ce, are from rougher runs with fewer k-points, on the structure relaxed from parallel spins. With the full k-points, and relaxed only where that promised a gain, this state lies 0.7 meV per Ce below parallel spins. Relaxing this order promised next to no gain, so its structure is the one to which the parallel start relaxed. The list leaves out further states, from −0.1 up.", "Beside the open 4f shell of trivalent Ce, the gap in r²SCAN+rVV10 usually opens at the 4f levels, and one of this size was typically a third of HSE06's in our tests."]}}